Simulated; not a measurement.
{"formula": "Mn6ZnGaN2", "space_group": "Fm-3m", "property": "magnetic ground state among collinear orders", "method": {"name": "r²SCAN", "program": "dft", "known_error": "On metals of V to Ni other than oxides and halides in our tests, it told rightly whether a magnet has a net moment or is an antiferromagnet in 82 of 96, made strong magnets' net moments 14% too large on average, and gave moments to 13 of 22 that have no magnetic order. Its competing phases and elements may have used any of our builds. Put on one zero, their energies agreed within 0.13 meV per atom in nine of ten, but about one magnetic run in fifty ended in another state."}, "notes": ["The moments are spins alone, and a site's is that within a sphere whose radius is about 0.4 of its atom's shortest bond.", "Plain r²SCAN's moments in the antiferromagnetic metals that we tested were about right where the measured ones are large, but 1 to 2 μB too high where those are about 2 μB or less. Plain r²SCAN also gives moments, small or large, to many metals that have no magnetic order."], "caution": "Some of these results are doubtful; see the notes after them.", "values": {"magnetic_order": "antiferromagnetic", "kind_of_order_is_decided_in_this_method": false, "net_moment_μB_per_formula_unit": 0.0, "site_moments_μB": {"Mn": [2.92, -2.92], "N": [0.13, -0.13, 0.0]}, "list_of_orders": [{"order": "spins opposed in 2/3 of the Mn–Mn pairs at 2.80 Å, none of the other Mn–Mn pairs at 3.96 Å and none of the bridged Mn–Mn pairs at 3.96 Å", "energy_meV_per_magnetic_atom": -42}, {"order": "the ground state's order (spins opposed in 1/3 of the Mn–Mn pairs at 2.80 Å, 2/3 of the other Mn–Mn pairs at 3.96 Å and none of the bridged Mn–Mn pairs at 3.96 Å)", "energy_meV_per_magnetic_atom": -40}, {"order": "spins opposed in 1/4 of the Mn–Mn pairs at 2.80 Å, half of the other Mn–Mn pairs at 3.96 Å and half of the bridged Mn–Mn pairs at 3.96 Å", "energy_meV_per_magnetic_atom": -30}, {"order": "spins opposed in half of the Mn–Mn pairs at 2.80 Å, all of the other Mn–Mn pairs at 3.96 Å and all of the bridged Mn–Mn pairs at 3.96 Å", "energy_meV_per_magnetic_atom": -17.4}, {"order": "parallel spins", "energy_meV_per_magnetic_atom": 0}]}, "structure": {"cell": {"a": 7.866}, "sites": [["Mn", "24d", 0, 0.25, 0.25], ["Zn", "4a", 0, 0, 0], ["Ga", "4b", 0.5, 0.5, 0.5], ["N", "8c", 0.25, 0.25, 0.25]], "relaxed_in": "r²SCAN", "starting_structure": "a calculated one, made by putting other elements into a structure from the Materials Project or the Crystallography Open Database and relaxing it with the learned potential PET-OMat"}, "ground_state": {"method": "r²SCAN", "program": "dft", "energy_above_hull_meV_per_atom": 1}, "notes_on_the_results": {"notes": ["By their coarse meshes of k-points, the list's energies can be several meV off.", "The magnetic order is undecided, since the lowest states are too close to rank with confidence. One of them has a net moment of 6.8 μB per formula unit, and the values are for another. Spins are opposed in 1/3 of the Mn–Mn pairs at 2.78 Å and in 4/9 at 3.93 Å. The pairs that N bridges at over 140° are Mn–N–Mn at 3.93 Å (180°), all parallel.", "This is the lowest state found from 12 collinear starts. The list's distances and energies, per Mn, are from rougher runs with fewer k-points, on the structure relaxed from parallel spins. With the two compared states relaxed and with the full k-points, this state lies 47 meV per Mn below parallel spins. The order that is lowest in the list ends 1.3 meV per Mn above this one. The list leaves out further states, from −24 up.", "In its magnetic order, a distortion strains the crystal by up to 0.5% and shifts atoms by up to 0.02 Å, which is averaged out in the structure that is given. Before that averaging, 2/3 of Mn has 2 N at 1.95 and 1.99 Å and 1/3 has 2 N at 1.95 and 1.96 Å."]}}